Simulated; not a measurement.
{"formula": "CaMgSn", "space_group": "P2_1/m", "property": "spin–orbit splittings at the band edges", "method": {"name": "r²SCAN with spin–orbit coupling", "program": "dft", "known_error": "In our tests on 11 semiconductors with no atom heavier than tellurium, r²SCAN's split-off energies were typically 5% under the measured ones (in Carrier and Wei, arXiv:cond-mat/0403409), while its gaps are usually too narrow, and its spin splittings have had only one test against measurement (Sakano et al., arXiv:1205.3005)."}, "notes": ["The bands, and so the gap, were made self-consistent with spin–orbit coupling, with no atom moved.", "The crystal has an inversion, which with time reversal keeps every level twofold, so no band's spins are split.", "The remaining notes are on the crystal's structure and ground state.", "The ground state's two gaps alone don't show whether spin–orbit coupling has inverted the bands.", "With spin–orbit coupling a gap in r²SCAN is usually too narrow, unless the bands are inverted, so it needn't be nearer the real one than the gap without."], "caution": "Some of these results are doubtful; see the notes after them.", "structure": {"cell": {"a": 7.737, "b": 4.695, "c": 13.335, "beta": 90.11}, "sites": [["Ca", "2e", 0.0104, 0.25, 0.2966], ["Ca", "2e", 0.5219, 0.25, 0.3769], ["Ca", "2e", 0.655, 0.25, 0.0856], ["Mg", "2e", 0.0102, 0.25, 0.9072], ["Mg", "2e", 0.1485, 0.25, 0.5405], ["Mg", "2e", 0.6479, 0.25, 0.7919], ["Sn", "2e", 0.2336, 0.25, 0.0886], ["Sn", "2e", 0.2743, 0.25, 0.7498], ["Sn", "2e", 0.7659, 0.25, 0.5791]], "relaxed_in": "r²SCAN", "starting_structure": "a calculated one from the Alexandria database"}, "values": {"r²SCAN_gap_without_the_coupling_eV": 0.19, "r²SCAN_gap_with_the_coupling_eV": 0.07, "valence_top_at": "Γ", "conduction_bottom_at": "Γ", "valence_spin_splitting_meV": 0, "valence_spin_splitting_coefficient_α_eV_Å": 0, "conduction_spin_splitting_meV": 0, "conduction_spin_splitting_coefficient_α_eV_Å": 0}, "ground_state": {"method": "r²SCAN", "program": "dft", "energy_above_hull_meV_per_atom": 0, "magnetic_order": "none"}, "notes_on_the_results": {"notes": ["In so narrow a gap the coupling may have inverted the bands, which this calculation doesn't check.", "Without the coupling, the valence edge at Γ has three levels within 110 meV. With it, the second pair of levels there lies 74 meV lower than the first, and the third 450 meV lower. The closest fit to one threefold level has a split-off energy of 404 meV. That doesn't count as a value, since the coupling may have carried them past the other edge.", "Without the coupling, the conduction edge isn't a threefold level that lies clear of the other bands, so it gets no split-off energy.", "The remaining notes are on the crystal's structure and ground state.", "In r²SCAN, a gap as narrow as this crystal's is often half the real one, or less."]}, "run_times": {"this_property": ["r²SCAN+SOC single point with band energies (18 atoms, 30 k-points, with a search for the band edges over many further k-points): 36 s on 16 vCPUs (AMD EPYC)."]}}